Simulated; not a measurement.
{"formula": "Ba2YSbO6", "space_group": "Fm-3m", "property": "surface energy and band edges", "of": {"face": "(1 1 0)", "termination": "2 O, with Ba2YSbO2 at 1.41 Å beneath it as cut"}, "method": {"name": "r²SCAN on a slab, with HSE06 for the band edges that are marked so", "program": "dft", "known_error": "In our tests on ten faces, ionisation energies were on average 0.4 eV off in HSE06 and 0.8 in r²SCAN, and up to 1.1 and 1.7 too low (MgO), and seven faces' affinities 0.3 and 0.4 eV off on average, and up to 0.9 and 1.2; the surface energy is untested."}, "notes": ["The band edges are the crystal's own, and leave out the face's states in the gap.", "The cut parts a slightly buckled plane of atoms, and a face that ends in the whole plane can have very different values.", "The cut breaks 23.9 Ba–O (2.98 Å) and 8.0 Y–O (2.23 Å) bonds per nm², for the two new faces together.", "The slab is bare and stoichiometric. A learned potential (PET-OMat) chose its cut and starting positions, from which r²SCAN relaxed it, with its middle held. A reconstruction may have been missed.", "The values leave out spin–orbit coupling.", "The remaining notes are on the crystal's structure and ground state.", "The gap in r²SCAN is typically 20 to 30% too narrow, by our tests."], "values": {"surface_energy_J_per_m2": 1.62, "ionisation_energy_eV": 6.02, "electron_affinity_eV": 1.26, "ionisation_energy_hse06_eV": 6.73, "electron_affinity_hse06_eV": 1.01, "gap_at_face_eV": 2.61, "filled_surface_states_above_valence_top_eV": 0.61, "empty_surface_states_below_conduction_bottom_eV": 1.54, "tensile_surface_stress_averaged_over_directions_N_per_m": -0.2, "outer_atoms_move_out_from_slab_middle_A": {"O": -0.19}}, "structure": {"cell": {"a": 8.434}, "sites": [["Ba", "8c", 0.25, 0.25, 0.25], ["Y", "4a", 0, 0, 0], ["Sb", "4b", 0.5, 0.5, 0.5], ["O", "24e", 0.2639, 0, 0]], "relaxed_in": "r²SCAN", "starting_structure": "a calculated one from the Materials Project", "slab": {"atoms": 60, "thickness_A": 17.9, "surface_cell": {"a": 5.96, "b": 8.43, "gamma": 90.0}}}, "ground_state": {"method": "r²SCAN", "program": "dft", "energy_above_hull_meV_per_atom": 0, "magnetic_order": "none"}, "run_times": {"this_property": ["The learned potential PET-OMat, first guess at the structure, which DFT may not use (10 atoms): 12 s on 4 vCPUs (AMD EPYC).", "The learned potential PET-OMat, screening and relaxations of candidate slabs, 3 runs (at most 128 atoms): from 84 s (1 face) to 5.8 min (7 faces) on 16 vCPUs (AMD EPYC), summing to 8.6 min.", "r²SCAN single point, 5 runs (cell with vacuum): from 19 s (50 atoms, 16 k-points) to 49 s (100 atoms, 8 k-points) on 16 vCPUs (AMD EPYC), summing to 2.4 min.", "r²SCAN single point, 8 runs: from 7 s (10 atoms, 96 k-points) to 2.4 min (40 atoms, 12 k-points, cell with vacuum) on 4 vCPUs, summing to 6.7 min.", "r²SCAN relaxation in a fixed cell, 2 runs (cell with vacuum): 21 s (30 atoms, 9 k-points, 5 steps) and 2.6 min (60 atoms, 6 k-points, 7 steps) on 4 vCPUs (Intel Xeon).", "r²SCAN relaxation in a fixed cell, 4 runs (cell with vacuum): from 20 s (50 atoms, 9 k-points, 5 steps) to 65 s (100 atoms, 6 k-points, 7 steps) on 16 vCPUs (AMD EPYC), summing to 2.3 min.", "r²SCAN single point with band energies, 3 runs (cell with vacuum): from 38 s (50 atoms, 16 k-points, bands at 17 k-points) to 1.7 min (100 atoms, 8 k-points, bands at 18 k-points) on 16 vCPUs (AMD EPYC), summing to 3.3 min.", "r²SCAN single point with band energies (10 atoms, 4×4×4 k-mesh, bands at 1 k-point): 8 s on 4 vCPUs (AMD EPYC).", "HSE06 single point with band energies (10 atoms, 4×4×4 k-mesh, bands at 1 k-point): 12 s on 16 vCPUs (Intel Xeon).", "HSE06 single point, 3 runs (cell with vacuum): from 2.5 min (30 atoms, 9 k-points) to 37 min (60 atoms, 6 k-points) on 16 vCPUs (AMD EPYC), summing to 48 min.", "Together these used 18 vCPU-hours.", "These runs were for 3 cuts of its faces together."]}}